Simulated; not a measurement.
{"formula": "NiIrO4", "space_group": "Cmmm", "property": "optical response and colour of a metal", "method": {"name": "r²SCAN+U (U = 2.4 eV on Ni)", "program": "dft", "known_error": "In our tests on 21 metals, its reflectance near 633 nm missed the measured one by 4 percentage points in the median, but by 19 to 28 in copper, TiN and AuAl₂, and in an earlier test by 38 in VN."}, "notes": ["The spectrum is that of independent particles, without local fields or spin–orbit coupling. The free electrons' damping isn't calculated, but taken as 0.1 eV. The transitions between bands are smeared by 0.1 eV, and their lifetimes, which would smooth peaks and dips, are left out.", "A reflectance is a flat surface's at normal incidence, and the colour is that of its mirror reflection in daylight. They and ε are means over polarisations. The film is free-standing and has that mean ε, and the sunlight is AM1.5G. The sphere is far smaller than the wavelength, and a value for a range is a mean over photon energy.", "These are the figures of the magnetic order that is given, and can change much with that order. The plasma energy and colour can be far off if the moments are false.", "The remaining notes are on the crystal's structure and ground state.", "r²SCAN+U can choose the wrong magnetic order, or give one to a crystal that really has none."], "caution": "Some of these results are doubtful; see the notes after them.", "structure": {"cell": {"a": 6.235, "b": 6.466, "c": 3.083}, "sites": [["Ni", "2a", 0, 0, 0], ["Ir", "2c", 0.5, 0, 0.5], ["O", "4h", 0.2052, 0, 0.5], ["O", "4i", 0, 0.3093, 0]], "relaxed_in": "r²SCAN+U (U = 2.4 eV on Ni)", "starting_structure": "a calculated one, made by putting other elements into a structure from the Materials Project or the Crystallography Open Database and relaxing it with the learned potential PET-OMat"}, "values": {"unscreened_plasma_energy_of_free_electrons_eV": null, "polarisation_of_plasmon_and_onset": "none, as they are those of the mean ε", "lowest_plasmon_eV": null, "interband_onset_eV": null, "reflectance_percent": {"450 nm": 32, "550 nm": 45, "633 nm": 40, "650 nm": 40}, "permittivity_at_633_nm": {"ε1": 5.5, "ε2": 13}, "interband_ε2": {"0.5 eV": 7.2, "0.75 eV": 15, "1 eV": 15, "1.25 eV": 11, "1.5 eV": 12, "2 eV": 13, "3 eV": 4.5, "5 eV": 3.0}, "colour_CIELAB": {"L*": 71, "a*": -7, "b*": 10, "C*": 12}, "sunlight_absorbed_by_an_opaque_piece_percent": 61, "daylight_through_a_10_nm_film_percent": 34, "width_of_hyperbolic_range_eV": 0.28, "absorption_of_a_small_sphere_in_water_um2_per_um3": {"400 to 700 nm": 18, "700 to 1350 nm": 5.2}, "mean_interband_ε2_from_800_to_2500_nm": 13}, "ground_state": {"method": "r²SCAN+U", "program": "dft", "energy_above_hull_meV_per_atom": 0, "magnetic_order": "antiferromagnetic"}, "notes_on_the_results": {"notes": ["In this method it is a semimetal, whose few free carriers depend on how the Fermi level is smeared. Their plasma energy comes out about 1.1 eV (1.4 along a, 0.8 along b and 1.1 along c), which is too rough to count as a value, and the plasmon gets none either.", "Up to 8 eV, the mean ε₂ of the transitions between bands has local peaks of 16 at 0.9 eV, 15 at 2.1 eV, 4.8 at 4.2 eV and 6.0 at 7.2 eV. It is already over 1 at 0.3 eV, the lowest energy that is looked at, so no onset is given.", "At 633 nm, by axis, ε is 9.6 + 20i along a, 5.9 + 3.8i along b and 1.0 + 15i along c. Depending on the polarisation, it reflects 49% along a, 22% along b and 48% along c, a contrast of 26 points by the unrounded values.", "Between 0.5 and 5 eV, a small sphere of it in water absorbs with its most prominent peak at 4.53 eV, where its cross-section for each volume is 48 μm² per μm³ and ε is −1.1 + 3.5i for the polarisation that absorbs most. The sphere's plasmon needs ε₁ near −3.5 and a small ε₂.", "From 3.14 eV to 3.42 eV the crystal is hyperbolic: ε₁ is negative for one polarisation and positive for another, and in both larger in size than ε₂. The loss matters least at 3.32 eV, where ε is −4.4 + 4.0i along a, 4.9 + 1.9i along b and 4.3 + 1.9i along c. Its lower end is set by the negative ε₁, and just beyond it ε is −6.2 + 6.2i along a. Its upper end is set by the negative ε₁, and just beyond it ε is −3.0 + 3.1i along a.", "The remaining notes are on the crystal's structure and ground state.", "The crystal comes out as a metal with its U, which suits insulators: a U favours moments, and an order of charges or orbitals that would open a gap can be missed.", "Spin–orbit coupling takes the ground state's density of states at the Fermi level from 0.25 to 0.13 per eV per atom."]}, "run_times": {"this_property": ["r²SCAN+U single point with independent-particle optics (12 atoms, 720 k-points, 62 empty bands, spin-polarised): 34 min on 16 vCPUs (AMD EPYC)."]}}